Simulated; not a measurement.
{"material": "amorphous SiO₂/largely crystalline HfO₂ with an oxide layer of 75% Ca and 25% W", "family": "dipole layers between amorphous silica and largely crystalline hafnia", "design": {"dopant": "W", "codopant": "Ca", "share": 75}, "added_cations_1e14_per_cm2": {"Ca": 5.44, "W": 1.81}, "method": "Learned potentials made this structure. NEP89 quenched the two films, and PET-MAD relaxed them, and then, with every mass set to 25 u, melted the middle of the stack at 5000 K, held it at 3200 K for 4.5 ps, cooled it to 1400 K in 9 ps and then to 100 K, and relaxed it. r²SCAN at 500 eV (PAW, Γ point, dipole correction) then relaxed it for up to 12 steps, towards 0.12 eV/Å. Atoms tagged 0 stayed where the potentials put them, and those tagged 2 moved as one body. The undoped stacks' and crystalline oxides' values were calculated beforehand in the DFT code, with the same PAW files. A threshold shift is the vacuum step of a blank, which is the same stack with a layer of HfO₂, less this stack's.", "check_against_measurements": "This method missed its check: for six elements, differences between mean shifts were 0.32 V off, where 0.25 was allowed and predicting no change gives 0.44. That supports a large change's direction, and not its size. The other quantities are unchecked. No measured shift was compared for Ca. No measured shift was compared for W.", "limits": "There is no silicon channel, gate metal or fixed charge, and the layer was put at the interface by hand. The potentials have no explicit long-range electrostatics. PET-MAD's energies favour large dipoles more than r²SCAN's do, so it probably exaggerates differences between layers. The slab's free faces can set its gap. The melt's height is fixed by an assumed volume for each oxide, which the added thickness mostly repeats.", "note": "This is one small glass. Its step scatters from glass to glass by 0.6 to 1.2 V, depending on the layer, so only the mean of many is a prediction. A state's shares are as the DFT code divides it among the atoms, and another division would give other shares.", "zero_of_the_shifts": "The blank only adds HfO₂ to HfO₂, which should shift nothing, yet its vacuum step lies 0.26 ± 0.05 V from that of the stack with no layer, for an unknown cause. So the zero of these shifts is unsure by about that much, and those from the blank were mostly more negative than the measured ones.", "threshold_shift_of_all_cells_V": {"mean": -0.67, "standard_error": 0.084, "cells": 128, "mean_from_the_stack_with_no_layer": -0.406}, "r2SCAN": {"vacuum_step_hafnia_less_silica_eV": -1.096, "slab_gap_eV": 3.078, "highest_filled_state_shares": {"O": 0.93, "Si": 0.05, "Hf": 0.0, "Ca": 0.01, "W": 0.0}, "lowest_empty_state_shares": {"O": 0.39, "Si": 0.01, "Hf": 0.02, "Ca": 0.01, "W": 0.57}, "threshold_shift_V": -0.3, "largest_force_left_eV_per_angstrom": 0.715, "dopants": {"Ca": {"effective_coordination_number": 5.14, "oxygen_bond_angstrom": 2.359, "share_of_its_oxygens_on_Si": 0.27, "share_of_its_oxygens_on_Hf": 0.65}, "W": {"effective_coordination_number": 4.19, "oxygen_bond_angstrom": 1.81, "share_of_its_oxygens_on_Si": 0.11, "share_of_its_oxygens_on_Hf": 0.56}}, "Si_O_Si_bridges": 46, "oxygens_on_one_Si": 5, "O_O_bonds": 0}, "structure_from_the_learned_potentials": {"cell_angstrom": [10.5, 10.5, 29.0], "elements": "O O Si O Si O O O O O Si Si O O O O O O O Si O O Si O O O O O Si O O O O Si O Si O Si O O Si O O O Si O O O Si O Si Si Si Si Si O O O O O O O O O Si Si Si Si O Si O Si O O O Hf O O O O O O O Hf Hf O O O O O Hf Hf O O O O O O Hf Hf O O Hf O Hf O O Hf Hf O Hf Hf O O Hf O Hf O O Hf O O O O O O Hf O Hf O O Hf O O O Hf O Hf Hf O O Hf Hf O Ca Ca W W O O Ca O O O Ca O Ca O O O O O Ca O", "tags": "11101100100001111100010011001010101110101001101101000000001100000111111121221212111222211121221111211111122112211222122221212222112211121122211211111111111111111111", "positions_angstrom": [[3.426, 3.187, 11.75], [10.062, 4.26, 9.125], [2.17, 0.504, 9.368], [2.556, 7.418, 8.61], [2.2, 2.088, 11.823], [7.578, 0.697, 13.309], [2.048, 0.667, 7.783], [3.734, 3.728, 5.849], [1.336, 9.654, 9.713], [0.396, 8.59, 7.565], [4.088, 7.032, 8.26], [5.14, 9.681, 6.731], [4.251, 5.845, 7.172], [2.869, 0.611, 12.299], [3.394, 8.688, 11.422], [5.85, 4.609, 12.025], [0.554, 7.194, 10.028], [2.851, 6.264, 11.706], [7.866, 5.01, 7.46], [4.957, 4.532, 6.534], [5.914, 10.472, 7.932], [8.257, 10.498, 9.187], [1.022, 4.642, 8.423], [4.654, 8.32, 7.47], [6.954, 1.617, 10.744], [6.497, 8.752, 10.078], [7.579, 8.41, 7.761], [7.849, 2.363, 8.2], [9.842, 3.699, 10.618], [9.134, 9.117, 5.689], [1.098, 2.299, 12.953], [1.551, 3.405, 7.511], [6.974, 4.278, 9.777], [1.189, 8.236, 8.914], [7.846, 8.56, 12.406], [1.275, 5.973, 10.987], [5.406, 7.367, 12.099], [7.139, 3.821, 8.28], [5.55, 2.21, 12.94], [9.204, 5.132, 5.317], [4.768, 3.543, 12.581], [6.347, 9.361, 5.655], [3.873, 10.435, 6.058], [1.961, 5.137, 9.617], [6.817, 7.872, 11.413], [7.524, 7.031, 5.574], [7.59, 6.453, 11.088], [1.704, 1.784, 10.277], [2.306, 0.413, 6.199], [3.718, 0.242, 9.858], [7.704, 5.474, 5.912], [7.001, 9.549, 8.755], [0.225, 5.644, 5.705], [2.143, 3.384, 5.969], [7.676, 8.526, 6.136], [5.615, 3.677, 7.751], [6.231, 4.824, 5.505], [2.024, 1.841, 5.466], [4.674, 6.752, 9.742], [9.477, 2.128, 10.365], [0.423, 7.21, 5.249], [0.58, 5.734, 7.299], [1.295, 9.807, 5.534], [1.266, 4.502, 5.14], [0.193, 8.676, 5.974], [4.069, 7.214, 11.187], [7.216, 4.893, 11.207], [8.144, 1.544, 9.621], [8.611, 4.165, 11.673], [6.515, 1.076, 12.228], [5.404, 10.366, 11.963], [3.916, 10.227, 11.389], [9.232, 6.875, 22.025], [4.057, 3.166, 19.173], [7.483, 9.627, 23.798], [5.735, 8.338, 23.419], [4.856, 8.368, 17.082], [2.237, 4.355, 21.835], [7.331, 8.34, 19.208], [3.987, 1.945, 23.857], [4.108, 8.301, 19.704], [1.54, 4.866, 14.825], [3.466, 3.385, 16.584], [9.239, 3.096, 23.423], [0.484, 0.511, 22.324], [5.741, 4.346, 21.838], [0.488, 1.945, 23.852], [7.888, 9.106, 15.904], [0.596, 0.371, 20.1], [9.009, 3.067, 15.34], [9.233, 8.339, 23.417], [8.974, 9.299, 19.8], [3.98, 9.629, 23.793], [7.484, 7.187, 23.845], [4.389, 0.843, 16.006], [10.485, 8.684, 14.376], [3.971, 5.611, 20.159], [2.203, 8.222, 17.968], [7.484, 5.756, 22.319], [9.745, 9.201, 16.265], [7.529, 0.185, 20.272], [3.629, 6.303, 15.861], [4.99, 2.116, 17.617], [0.532, 5.485, 20.05], [2.337, 9.574, 19.756], [3.982, 7.189, 23.844], [3.984, 4.384, 23.79], [2.353, 4.199, 19.649], [3.972, 6.919, 18.242], [0.48, 9.63, 23.789], [3.983, 5.758, 22.319], [9.367, 7.507, 13.182], [8.813, 6.048, 14.178], [7.489, 1.943, 23.86], [3.985, 0.511, 22.331], [0.486, 4.386, 23.786], [5.749, 9.648, 19.72], [5.738, 9.597, 21.84], [2.235, 6.877, 22.021], [5.739, 3.093, 23.425], [2.237, 1.625, 22.036], [0.994, 2.96, 18.918], [5.734, 6.871, 22.028], [0.407, 8.299, 19.906], [2.232, 9.601, 21.835], [9.237, 4.35, 21.835], [2.238, 3.097, 23.421], [5.738, 1.622, 22.043], [3.474, 9.736, 16.628], [0.341, 0.484, 16.171], [9.235, 1.626, 22.039], [7.486, 0.508, 22.332], [9.124, 2.307, 17.971], [2.359, 0.309, 18.071], [5.597, 0.37, 18.21], [2.234, 8.341, 23.414], [3.941, 0.236, 20.293], [5.776, 4.584, 19.648], [0.484, 5.76, 22.313], [7.489, 4.383, 23.793], [9.229, 9.6, 21.838], [0.462, 1.155, 18.159], [0.727, 6.909, 18.57], [0.485, 7.19, 23.841], [6.563, 0.301, 15.208], [9.242, 4.018, 19.661], [8.068, 3.214, 16.818], [3.193, 4.66, 15.401], [4.23, 4.264, 13.965], [0.536, 6.66, 12.421], [10.089, 4.201, 13.684], [8.264, 4.915, 17.274], [5.593, 5.8, 18.046], [2.668, 9.253, 14.947], [2.102, 7.397, 13.956], [2.311, 5.588, 18.117], [7.286, 7.158, 17.207], [6.608, 3.13, 18.519], [0.549, 4.43, 11.457], [6.5, 2.456, 16.146], [9.812, 7.441, 17.305], [7.48, 5.387, 20.219], [1.223, 0.317, 14.117], [9.52, 10.135, 18.12]]}, "structure_after_r2SCAN": {"cell_angstrom": [10.5, 10.5, 29.0], "elements": "O O Si O Si O O O O O Si Si O O O O O O O Si O O Si O O O O O Si O O O O Si O Si O Si O O Si O O O Si O O O Si O Si Si Si Si Si O O O O O O O O O Si Si Si Si O Si O Si O O O Hf O O O O O O O Hf Hf O O O O O Hf Hf O O O O O O Hf Hf O O Hf O Hf O O Hf Hf O Hf Hf O O Hf O Hf O O Hf O O O O O O Hf O Hf O O Hf O O O Hf O Hf Hf O O Hf Hf O Ca Ca W W O O Ca O O O Ca O Ca O O O O O Ca O", "tags": "11101100100001111100010011001010101110101001101101000000001100000111111121221212111222211121221111211111122112211222122221212222112211121122211211111111111111111111", "positions_angstrom": [[3.648, 3.212, 11.581], [10.076, 4.261, 9.132], [2.229, 0.491, 9.356], [2.556, 7.418, 8.61], [2.409, 2.147, 11.748], [7.784, 0.665, 13.116], [2.048, 0.667, 7.783], [3.734, 3.728, 5.849], [1.379, 9.654, 9.71], [0.396, 8.59, 7.565], [4.088, 7.032, 8.26], [5.14, 9.681, 6.731], [4.251, 5.845, 7.172], [3.1, 0.666, 12.181], [3.506, 8.702, 11.345], [5.992, 4.621, 12.105], [0.564, 7.214, 10.057], [2.871, 6.3, 11.662], [7.866, 5.01, 7.46], [4.957, 4.532, 6.534], [5.914, 10.472, 7.932], [8.267, 10.497, 9.168], [1.022, 4.642, 8.423], [4.654, 8.32, 7.47], [6.974, 1.666, 10.688], [6.576, 8.742, 10.105], [7.579, 8.41, 7.761], [7.849, 2.363, 8.2], [9.892, 3.675, 10.624], [9.134, 9.117, 5.689], [1.422, 2.351, 12.975], [1.551, 3.405, 7.511], [6.987, 4.253, 9.784], [1.189, 8.236, 8.914], [7.903, 8.407, 12.518], [1.279, 5.97, 10.982], [5.457, 7.332, 12.08], [7.139, 3.821, 8.28], [5.669, 2.187, 12.938], [9.204, 5.132, 5.317], [4.897, 3.527, 12.572], [6.347, 9.361, 5.655], [3.873, 10.435, 6.058], [1.97, 5.161, 9.595], [6.894, 7.826, 11.426], [7.524, 7.031, 5.574], [7.622, 6.438, 10.985], [1.807, 1.792, 10.252], [2.306, 0.413, 6.199], [3.799, 0.209, 9.754], [7.704, 5.474, 5.912], [7.001, 9.549, 8.755], [0.225, 5.644, 5.705], [2.143, 3.384, 5.969], [7.676, 8.526, 6.136], [5.615, 3.677, 7.751], [6.231, 4.824, 5.505], [2.024, 1.841, 5.466], [4.716, 6.726, 9.711], [9.521, 2.109, 10.35], [0.423, 7.21, 5.249], [0.58, 5.734, 7.299], [1.295, 9.807, 5.534], [1.266, 4.502, 5.14], [0.193, 8.676, 5.974], [4.132, 7.209, 11.15], [7.297, 4.885, 11.192], [8.178, 1.545, 9.601], [8.694, 4.182, 11.669], [6.616, 1.085, 12.176], [5.548, 10.349, 11.881], [4.076, 10.22, 11.279], [10.07, 6.577, 21.78], [4.871, 2.892, 18.978], [8.32, 9.33, 23.553], [6.573, 8.041, 23.174], [5.654, 8.185, 16.78], [3.075, 4.057, 21.59], [8.133, 8.047, 18.877], [4.824, 1.647, 23.612], [4.957, 8.038, 19.414], [1.885, 4.999, 15.138], [4.092, 3.089, 16.439], [10.077, 2.798, 23.178], [1.322, 0.213, 22.079], [6.578, 4.049, 21.593], [1.326, 1.647, 23.607], [8.743, 8.756, 15.393], [1.436, 0.068, 19.901], [9.723, 2.777, 15.173], [10.071, 8.042, 23.172], [9.755, 8.936, 19.578], [4.818, 9.331, 23.548], [8.322, 6.889, 23.6], [5.077, 0.57, 15.807], [11.108, 8.648, 14.189], [4.769, 5.356, 19.878], [3.035, 7.904, 17.724], [8.322, 5.458, 22.074], [10.519, 9.034, 16.118], [8.36, -0.142, 20.032], [4.462, 6.106, 15.731], [5.729, 1.854, 17.361], [1.423, 5.229, 19.776], [3.191, 9.278, 19.526], [4.819, 6.891, 23.6], [4.822, 4.086, 23.545], [3.2, 3.916, 19.43], [4.866, 6.686, 17.911], [1.318, 9.332, 23.544], [4.821, 5.46, 22.074], [9.494, 7.594, 13.444], [9.069, 6.086, 14.474], [8.326, 1.645, 23.614], [4.823, 0.213, 22.086], [1.324, 4.088, 23.541], [6.593, 9.39, 19.434], [6.576, 9.3, 21.595], [3.073, 6.58, 21.776], [6.577, 2.795, 23.18], [3.075, 1.327, 21.791], [1.795, 2.701, 18.741], [6.572, 6.573, 21.783], [1.213, 7.99, 19.617], [3.07, 9.303, 21.59], [10.075, 4.052, 21.59], [3.075, 2.799, 23.176], [6.575, 1.324, 21.798], [4.15, 9.456, 16.362], [1.072, 0.299, 16.058], [10.073, 1.328, 21.794], [8.324, 0.21, 22.087], [9.889, 1.991, 17.818], [3.113, 0.002, 17.851], [6.463, 0.156, 17.959], [3.071, 8.043, 23.169], [4.77, -0.045, 20.033], [6.6, 4.337, 19.403], [1.321, 5.462, 22.068], [8.327, 4.086, 23.548], [10.066, 9.303, 21.593], [1.244, 0.898, 18.039], [1.557, 6.63, 18.278], [1.323, 6.892, 23.596], [7.186, -0.068, 15.054], [10.087, 3.793, 19.41], [8.822, 2.894, 16.678], [3.57, 4.57, 15.603], [4.206, 4.146, 13.918], [0.512, 6.537, 12.465], [10.529, 4.308, 13.709], [9.14, 4.58, 17.159], [6.458, 5.541, 17.778], [3.225, 9.037, 14.747], [2.367, 7.236, 13.823], [3.148, 5.22, 17.728], [8.198, 6.702, 16.733], [7.379, 2.879, 18.277], [0.651, 4.356, 11.423], [7.254, 2.15, 15.948], [10.66, 7.216, 17.024], [8.306, 5.116, 19.982], [1.776, 0.264, 14.0], [10.253, 9.883, 17.95]]}, "run_times": ["melt and quench of 2 cells with the learned potential PET-MAD, 64 runs (164 atoms): 2,000 to 4,723 s each on 4 vCPUs (AMD EPYC, Intel Xeon).", "r²SCAN relaxation, 128 runs (164 atoms): 108 to 701 s each on 16 vCPUs (AMD EPYC, Intel Xeon).", "HSE06 single point, 4 runs (164 atoms): 412 to 460 s each on 16 vCPUs (AMD EPYC)."]}